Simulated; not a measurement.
{"step": "MoCp(CO)* → Mo(CO)* + (Cp)*", "abbreviations": {"Cp": "cyclopentadienyl, C5H5"}, "face": "Mo(321)", "about": "Part of a network of reactions for the thermal atomic layer deposition of Mo on itself. The slab was cut from the crystal at rev-vdW-DF2's lattice (a = 3.149 Å), and is 8.2 Å thick, with its lowest 45% of atoms held. It has narrow (110) terraces, between close-packed steps. In rev-vdW-DF2's tests of this slab with Cl, CO and an adatom, a finer k-mesh than the energies' moved an energy of adsorption by up to 0.02 eV (0.9%), a wider cell (where the site was the same) by 0.010 eV (0.5%), and more held layers by 0.007 eV (0.4%), where the percentages are of those energies' mean size.", "method": "Plane-wave PAW DFT in our DFT code. rev-vdW-DF2 made the structures and vibrations, from starts that learned potentials proposed, and r²SCAN+rVV10, optB88-vdW and RPBE are single points on those structures. optB88-vdW is close kin to rev-vdW-DF2, so their agreement shows little, and RPBE has no dispersion, so it binds large fragments too weakly. A star marks what is adsorbed. Each fragment is alone in its cell on a clean face, where a film that grows is crowded and rough. Energies are electronic, with no zero-point energy unless they say so. The slab is Mo66, with its lowest 30 atoms held, in a cell of 1.11 nm² by 25 Å, with a dipole correction. Its k-mesh is 2×2 shifted for structures and 3×3 for energies, which are extrapolated from a Gaussian smearing of 0.2 eV. Each energy had a search for lower electronic states. rev-vdW-DF2's also tested for a magnet, and the other methods have spin only where it found one. Wavenumbers are with the slab held still, so by the reduced mass the stretch of a bond to one of its atoms is too low, by up to about half where that atom is much the lighter. Reactants and products are each at their lowest found, and apart, from runs that aren't among those timed here. Atoms count as bonded within 1.22 times the sum of their covalent radii plus 0.1 Å, and hollows of different stacking aren't told apart.", "search": "The learned potential PET-MAD began 32 scans, and refined the lowest, which it also tried at 24 other places. Another learned potential climbed from 32 copies of the lowest tops. A second search began from a low pose of MoCp(CO)* that DFT had relaxed. DFT tried 2 of the lowest paths, and a lower one may exist. Moves between sites and conformers are taken to be faster than the step. One calculator jumped between all these structures, which is the likely cause of any warning on its trajectory's energy.", "known_errors": ["Against 15 barriers of small molecules on Ru, Rh, Ir and NiAl, derived from measurements (three are those of functionals that match molecular beams, one of them RPBE), the mean absolute error was 0.41 eV (46% of the mean size) in rev-vdW-DF2, 0.50 (55%) in r²SCAN+rVV10, 0.35 (39%) in optB88-vdW and 0.16 (18%) in RPBE. On average rev-vdW-DF2 put the 7 from the gas 0.56 eV (77%) too low, the 5 splittings on the surface 0.29 eV (31%) too low and the 3 recombinations 0.28 eV (22%) too high. In rev-vdW-DF2, 29 differences between them of over 0.2 eV (0.87 on average) were 58% off, and 86% had the right sign. So rev-vdW-DF2 missed our pass mark (0.2 eV and 25%, with differences under 50% off and 85% right in sign). RPBE met it. Trends between faces are barely tested. No measured case had a halogen, a precursor or a large ligand, or was on Mo or a silicide.", "In all 26 whole reactions that were checked against tabulated enthalpies (of metal halides, carbonyls and RuO₄), all four methods put the way from the gaseous precursor to the film too far uphill, by a mean 1.6 to 1.9 eV a molecule (47% to 57% of the mean size). Their spread doesn't show this error, and how it's shared among the steps is unknown.", "A random 162 steps were searched again on PET-MAD alone, about three times as hard and from another seed. In rev-vdW-DF2 its top was over 0.1 eV lower (about 14% of a typical barrier) in 24, and that much higher in 11. Only 10 of the lower ones were converged saddles that lead to the products, and those were at most 0.5 eV lower.", "As a test of the program alone, VASP made r²SCAN+rVV10 single points on the same structures for 1099 steps of smaller fragments without spin. Its barriers differed from our DFT code's by a mean 0.004 eV (0.6% of their mean size), and by at most 0.03."], "outcome": "The top is a saddle that was converged on DFT's forces, with a negative curvature along its mode. DFT relaxations from its two sides gave the structures before and after it. Those could stop at 0.05 eV/Å, so either may be a shelf and no true minimum. It's the highest point of a path of several stages, not all of which DFT followed.", "top_above_the_reactants_eV": {"rev-vdW-DF2": 0.86, "r²SCAN+rVV10": 0.83, "optB88-vdW": 0.98, "RPBE": 1.18, "range": "0.35 eV, 36% of their mean size (0.15 eV without RPBE)"}, "reaction_energy_eV": {"rev-vdW-DF2": 0.1, "r²SCAN+rVV10": 0.03, "optB88-vdW": 0.15, "RPBE": 0.19, "range": "0.16 eV, 136% of their mean size (0.12 eV without RPBE)", "signs": "too near zero to tell"}, "rates": {"about": "By transition-state theory, at kT/h over the highest in free energy of the top and the two sides, with no tunnelling, diffusion or count of equivalent paths. Where two fragments meet, a constant is per site, and is to be multiplied by both coverages. The adsorbate's atoms vibrate harmonically on a rigid slab, with imaginary modes and those under 50 cm⁻¹ raised to that, which understates the entropy of what is loosely bound.", "°C": [200, 300, 400], "forward": {"rev-vdW-DF2_zero_point_change_to_the_top_eV": -0.16, "rev-vdW-DF2_prefactor_over_the_top_at_300_°C_per_s": "3.2e+12", "log10_rate_constant_per_s": {"rev-vdW-DF2": [5.0, 6.4, 7.4], "r²SCAN+rVV10": [5.3, 6.6, 7.6], "optB88-vdW": [3.7, 5.3, 6.5], "RPBE": [1.6, 3.6, 5.0], "range": [3.7, 3.0, 2.6], "range_without_RPBE": [1.6, 1.3, 1.1]}}, "backward": {"rev-vdW-DF2_zero_point_change_to_the_top_eV": -0.12, "rev-vdW-DF2_prefactor_over_the_top_at_300_°C_per_s": "3.7e+12", "log10_rate_constant_per_s": {"rev-vdW-DF2": [5.7, 6.9, 7.8], "r²SCAN+rVV10": [5.2, 6.6, 7.5], "optB88-vdW": [4.9, 6.3, 7.3], "RPBE": [3.3, 5.0, 6.1], "range": [2.4, 1.9, 1.7], "range_without_RPBE": [0.8, 0.6, 0.5]}}}, "in_rev-vdW-DF2": {"apart": {"MoCp(CO)*": "Mo to 6 Mo; C to 4 Mo; O to 3 Mo", "Mo(CO)*": "Mo to 6 Mo; C to 4 Mo; O to 3 Mo", "(Cp)*": "C to 1 Mo (×4); C to 2 Mo"}, "along_the_path": {"before": {"eV_against_the_top_on_the_structures_mesh": -0.45, "parting_Mo1–C8_Å": 2.64, "bonded": "Mo to 6 Mo; C to 1 Mo (×4); C to 2 Mo; C to 4 Mo; O to 3 Mo"}, "top": {"eV_against_the_top_on_the_structures_mesh": 0.0, "parting_Mo1–C8_Å": 2.99, "bonded": "Mo to 6 Mo; C to 2 Mo (×3); C to 3 Mo; C to 1 Mo; C to 4 Mo; O to 3 Mo"}, "after": {"eV_against_the_top_on_the_structures_mesh": -0.15, "parting_Mo1–C8_Å": 3.2, "bonded": "Mo to 6 Mo; C to 1 Mo (×2); C to 2 Mo (×2); C to 3 Mo; C to 4 Mo; O to 3 Mo"}}, "at_the_top": {"bonds_to_the_slab_Å": {"Mo1–Mo(s)": [2.52, 2.59, 2.65, 2.94, 2.99, 3.01], "C2–Mo(s)": [2.43, 2.65], "C4–Mo(s)": [2.6, 2.63, 2.66], "C6–Mo(s)": [2.3, 2.64], "C8–Mo(s)": [2.22], "C10–Mo(s)": [2.32, 2.64], "C12–Mo(s)": [2.16, 2.36, 2.36, 2.37], "O13–Mo(s)": [2.15, 2.37, 2.5]}, "own_bonds_Å": {"C2–C4": 1.45, "C4–C6": 1.48, "C6–C8": 1.46, "C2–C10": 1.47, "C8–C10": 1.46, "Mo1–C12": 2.11, "C12–O13": 1.41}, "bader_charge_e": -2.08, "bader_charges_e": {"Mo1": 0.28, "C2": -0.21, "C4": -0.25, "C6": -0.23, "C8": -0.19, "C10": -0.25, "C12": -0.42, "O13": -1.07}, "work_function_eV": {"clean": 4.45, "with_it": 3.78}, "d_band_centre_of_the_bonded_atoms_when_clean_eV": -0.19, "largest_move_of_a_slab_atom_Å": 0.21, "wavenumbers_cm-1": "52i 72 122 136 137 158 183 200 277 284 295 356 400 460 472 533 612 643 682 699 716 827 838 851 891 913 964 988 998 1181 1230 1246 1296 1302 2961 3009 3011 3039 3044", "structure_Å": "Mo1 0.00 0.00 0.78; C2 -1.52 -4.51 1.69; H3 -1.52 -5.59 1.85; C4 -2.73 -3.72 1.54; H5 -3.72 -4.14 1.71; C6 -2.37 -2.33 1.93; H7 -3.13 -1.62 2.27; C8 -0.99 -2.31 2.39; H9 -0.55 -1.57 3.07; C10 -0.42 -3.63 2.11; H11 0.50 -4.00 2.58; C12 -1.53 1.38 0.35; O13 -2.80 1.39 0.95; Mo(s) -0.92 0.13 -1.56; Mo(s) 1.13 -1.69 -1.41; Mo(s) -0.02 2.59 -0.60; Mo(s) 2.01 0.74 -0.67; Mo(s) -0.88 -2.42 0.18; Mo(s) -2.87 -0.55 0.04; Mo(s) -1.98 -4.86 -0.68; Mo(s) -3.89 -2.98 -0.73; Mo(s) 1.06 -4.36 0.06; Mo(s) -2.88 2.06 -1.46; Mo(s) -4.99 1.34 0.02"}}, "run_times": ["a search for a fragment's poses with the learned potential PET-MAD (79 atoms): 781 s on 16 vCPUs (Intel Xeon).", "a search for a step's saddles with the learned potential PET-MAD, 2 runs (79 atoms): 1,425 to 1,716 s each on 16 vCPUs (AMD EPYC).", "rev-vdW-DF2 search for a saddle and its ends in our DFT code, with the learned potential PET-MAD choosing the steps, 2 runs (79 atoms): 690 to 839 s each on 16 vCPUs (AMD EPYC).", "rev-vdW-DF2 relaxation of a slab in our DFT code (66 atoms): 29 s on 16 vCPUs (AMD EPYC).", "rev-vdW-DF2 single point on a slab in our DFT code, with a search for lower electronic states, 3 runs (66 to 79 atoms): 16 to 452 s each on 16 vCPUs (AMD EPYC, Intel Xeon).", "r²SCAN+rVV10 single point on a slab in our DFT code, with a search for lower electronic states, 2 runs (66 to 79 atoms): 117 to 537 s each on 16 vCPUs (AMD EPYC, Intel Xeon).", "optB88-vdW single point on a slab in our DFT code, with a search for lower electronic states, 2 runs (66 to 79 atoms): 36 to 118 s each on 16 vCPUs (AMD EPYC, Intel Xeon).", "RPBE single point on a slab in our DFT code, with a search for lower electronic states, 2 runs (66 to 79 atoms): 34 to 49 s each on 16 vCPUs (AMD EPYC).", "searches for saddles and their ends with a learned potential, and not DFT (79 atoms): 30 s on one shared H100.", "rev-vdW-DF2 force constants of an adsorbate by finite differences in our DFT code, 3 runs (79 atoms): 376 to 839 s each on 16 vCPUs (AMD EPYC, Intel Xeon)."]}